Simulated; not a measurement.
{"formula": "Pd8In2Sb", "space_group": "C2/m", "property": "electric field gradients and quadrupole couplings", "method": {"name": "r²SCAN", "program": "our DFT code", "known_error": "In our tests on 74 crystals, 83 quadrupole couplings of various elements lay typically 10% from the measured ones, and within 25% four times in five, though small ones can be far off."}, "notes": ["The gradients are for atoms at rest. Vzz is the tensor's principal value of largest size. A coupling is the size of eQVzz/h, for the isotope's tabulated quadrupole moment Q (Stone, IAEA, INDC(NDS)-0833, 2021). A site's number counts its element's sites in the structure's order.", "Spin–orbit coupling is left out, which can move the gradients at and beside In and Sb. In our tests it moved some heavy elements' by next to nothing, and Bi's in Bi₂Se₃ by over half."], "caution": "Some of these results are doubtful; see the notes after them.", "structure": {"cell": {"a": 14.427, "b": 4.214, "c": 6.096, "beta": 103.83}, "sites": [["Pd", "4i", 0.0919, 0, 0.4515], ["Pd", "4i", 0.1718, 0, 0.9183], ["Pd", "4i", 0.3449, 0, 0.7918], ["Pd", "4i", 0.4655, 0, 0.2579], ["In", "4i", 0.2871, 0, 0.3392], ["Sb", "2a", 0, 0, 0]], "relaxed_in": "r²SCAN", "starting_structure": "a calculated one from the Alexandria database"}, "values": {"sites": {"Pd1": {"Vzz_1e21_V_per_m2": 3.12, "asymmetry": 0.74, "isotope": "105Pd", "quadrupole_coupling_size_MHz": 49.8, "highest_NQR_line_MHz": 13.8}, "Pd2": {"Vzz_1e21_V_per_m2": 2.02, "asymmetry": 0.85, "isotope": "105Pd", "quadrupole_coupling_size_MHz": 32.3, "highest_NQR_line_MHz": 8.75}, "Pd3": {"Vzz_1e21_V_per_m2": 4.71, "asymmetry": 0.95, "isotope": "105Pd", "quadrupole_coupling_size_MHz": 75.2, "highest_NQR_line_MHz": 20.0}, "Pd4": {"Vzz_1e21_V_per_m2": -4.75, "asymmetry": 0.61, "isotope": "105Pd", "quadrupole_coupling_size_MHz": 75.9, "highest_NQR_line_MHz": 21.4}, "In": {"Vzz_1e21_V_per_m2": -5.63, "asymmetry": 0.78, "isotope": "115In", "quadrupole_coupling_size_MHz": 105, "highest_NQR_line_MHz": 16.6}, "Sb": {"Vzz_1e21_V_per_m2": -8.54, "asymmetry": 0.11, "Vzz_axis": "at 24° to its shortest bond (to Pd)", "isotope": "121Sb", "quadrupole_coupling_size_MHz": 112, "highest_NQR_line_MHz": 33.5}}}, "ground_state": {"method": "r²SCAN", "program": "our DFT code", "energy_above_hull_meV_per_atom": 58, "magnetic_order": "none"}, "notes_on_the_results": {"notes": ["By Löwdin's projections, Sb's p orbital along the axis of Vzz holds 1.10 electrons, and the two across it 1.06 each on average. These counts move charge from anions to cations, so they compare only between sites with like neighbours, and to about 0.03 electron. In our tests an imbalance of under 0.2 electron followed the gradient poorly.", "The gradient at Pd1, Pd2, Pd3 and Pd4 is what is left of large parts that cancel. In our repeats of gradients over 0.3 × 10²¹ V/m² that passed our other checks, our DFT code's and VASP's sizes differed by over a quarter at 3 of 36 sites of Pd and 12 of 55 of Pt.", "At Pd1, Pd2, Pd3, Pd4 and In, a coarser mesh of k-points may change the gradient by up to a quarter, or by 0.04 × 10²¹ V/m² where it is small.", "Where the asymmetry is near 1, Vzz's sign and axis say little."]}, "run_times": {"this_property": ["Our DFT code, r²SCAN single point with electric field gradients, 2 runs (11 atoms): 23 s (1,188 k-points) and 25 s (540 k-points) on 16 vCPUs.", "Our DFT code, r²SCAN single point (11 atoms, 540 k-points): 37 s on 16 vCPUs (Intel Xeon).", "Together these used 23 vCPU-minutes."]}}